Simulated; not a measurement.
{"formula": "AgNb3O8", "space_group": "Ibam", "property": "point defect", "of": {"defect": "Sr on Ag's site"}, "method": {"name": "r²SCAN supercell at one k-point, searched from several starting structures in PBEsol, corrected for its size, and set against HSE06's band edges", "program": "VASP 6.6.1, with our DFT code for the band edges and the permittivity, and pydefect 0.10.1 for the correction", "known_error": "Twenty donors' levels were 0.15 eV from measured ones on average, but the seven deeper than 0.1 eV were 0.4 off and the worst 1.4; formation energies were 0.5 eV off for Schottky and Frenkel pairs, nearly all in halides, and a like calculation of neutral oxygen vacancies was 0.8 eV off."}, "notes": ["Charges from +1 to −1 were calculated, in a supercell of 96 atoms whose images lie 10.2 Å apart. There, at one k-point, VASP relaxed eight defect structures with PBEsol, and then, with r²SCAN, the best at each charge that the defect held. A relaxation stops, often at its first step in the second functional, once it is predicted to gain under 4 meV more in the first or 8 meV in the second, and that gain is counted. One that runs out of steps may have up to 50 meV left. The size correction (after Kumagai and Oba) uses a static permittivity of 24 to 75 by axis.", "The remaining notes are on the crystal's structure and ground state.", "The measured crystal that matches it was made under high pressure, and may be only metastable at normal pressure.", "A real form can lie above another if it is made at high pressure or temperature. DFT can also misrank two forms, as r²SCAN puts rutile above anatase, and hcp Co above bcc.", "r²SCAN puts Cu's and Ag's filled d levels too high, so such a compound's gap is typically 0.8 to 1.5 eV too narrow, and can close."], "structure": {"cell": {"a": 7.399, "b": 10.355, "c": 7.049}, "sites": [["Ag", "4a", 0, 0, 0.25], ["Nb", "4b", 0.5, 0, 0.25], ["Nb", "8j", 0.245, 0.2338, 0], ["O", "8j", 0.0125, 0.1682, 0], ["O", "8j", 0.1094, 0.5746, 0], ["O", "16k", 0.1925, 0.3581, 0.1994]], "relaxed_in": "r²SCAN", "starting_structure": "a measured one from the Crystallography Open Database"}, "values": {"host_band_gap_eV": 3.04, "stable_charges": [1, 0], "further_charges_may_be_stable": true, "transition_levels": [{"charges": "+1/0", "above_valence_band_eV": 3.03, "below_conduction_band_eV": 0.01, "kind": "shallow donor"}], "formation_energy_with_fermi_level_at_valence_band_top_eV": {"+1": -1.24, "0": 1.79}, "formation_energy_with_fermi_level_in_mid_gap_eV": 0.28, "growth_for_these_energies": {"chemical_potentials_from_elements_at_0_K_eV": {"Sr": -7.28, "Ag": 0.0}, "in_equilibrium_with": ["the phases into which the crystal would decompose, in its place", "elemental Ag", "solid Nb₂O₅ from the Materials Project", "solid SrNb₄O₁₁ (structure by analogy)"]}}, "ground_state": {"method": "r²SCAN", "program": "our DFT code", "energy_above_hull_meV_per_atom": 9, "magnetic_order": "none"}, "notes_on_the_results": {"notes": ["Aligned by the mean electrostatic potential, HSE06's valence-band top lies 0.84 eV below r²SCAN's, and its conduction-band bottom 0.37 eV above r²SCAN's, whose gap is 1.83 eV with the supercell's settings. Unless it is said below, a deep level stays put while those edges move, so its depth changes by that edge's shift.", "The level (+1/0) is shallow: no deeper state of its electron was found by a search that began in PBEsol, and a hydrogen-like model with a calculated band mass of 1.5 free-electron masses binds it by under 0.01 eV.", "At a charge of +1, it has 8 O at 2.52 to 2.61 Å, where Ag had 8 O at 2.48 to 2.73 Å.", "By these energies the crystal can't form from O₂ at 1000 K and 1 bar (−1.10 eV for O), so, of the growths that its competing phases allow, the one that needs the least of that gas is taken, whether or not it is the best. These energies put the crystal 8 meV per atom above its competing phases, which is within the functional's error, so the chemical potentials are those at which those phases coexist.", "With the Fermi level less than 1.24 eV above the valence-band top its energy is below zero, so it would form until it had pushed the Fermi level back.", "A DX centre isn't ruled out, since the search has missed that deep state of charge −1 in other such donors. Only the nearest neighbours are listed, so longer bonds may be left out. In such a compound of Nb, HSE06's gap may be too wide as well as too narrow, and the levels' depths err with it. The edges' error also passes into the formation energies of charged states, and of those with a shallow or localised carrier.", "The remaining notes are on the crystal's structure and ground state.", "The crystal lies 9 meV per atom above another structure of this formula, one built by analogy with a form of AgTa₃O₈, in space group P2_1/c."]}, "run_times": {"this_property": ["Our DFT code, r²SCAN single point (24 atoms, 45 k-points): 9 s on 4 vCPUs (Intel Xeon).", "Our DFT code, HSE06 single point with band energies (24 atoms, 45 k-points, bands at 2 k-points): 2.2 min on 16 vCPUs (Intel Xeon).", "Our DFT code, r²SCAN single point with band energies (24 atoms, 4×4×4 k-mesh, bands at 4 k-points): 19 s on 4 vCPUs (Intel Xeon).", "Our DFT code, r²SCAN DFPT Γ-point phonons, permittivity and Born charges with their ground state (24 atoms, 72 k-points, 192-point k-mesh for the field's response in a reduced basis): 39 min on 16 vCPUs (Intel Xeon).", "pydefect, finite-size charge corrections, 10 runs: 3 to 4 s each on 4 vCPUs (AMD EPYC), summing to 33 s.", "Its runs, timed or not, include those on the perfect crystal, and any on an element, but not those behind its hull of competing phases."]}}